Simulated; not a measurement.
{"formula": "Ca8ZnSn2", "space_group": "C2/m", "property": "electric field gradients and quadrupole couplings", "method": {"name": "r²SCAN", "program": "dft", "known_error": "These runs use the DFT code's usual PAW data, as the ground state did."}, "notes": ["The gradients are for atoms at rest. Vzz is the tensor's principal value of largest size. A coupling is the size of eQVzz/h, for the isotope's tabulated quadrupole moment Q (Stone, IAEA, INDC(NDS)-0833, 2021). A site's number counts its element's sites in the structure's order.", "Spin–orbit coupling is left out, which can move the gradients at and beside Sn. In our tests it moved some heavy elements' by next to nothing, and Bi's in Bi₂Se₃ by over half.", "The gradients are those of the magnetic state, whose order, uneven filling of the orbitals or slight distortion can give a site a gradient or an asymmetry that the structure's symmetry forbids. Where it makes a site's atoms differ, the largest is given. An NQR line leaves out the hyperfine field of that order, which would split it.", "The remaining notes are on the crystal's structure and ground state.", "r²SCAN can give a metal moments that are too large, or that the real one lacks, and can choose the wrong order."], "caution": "Some of these results are doubtful; see the notes after them.", "values": {"sites": {"Ca1": {"Vzz_1e21_V_per_m2": -1.33, "asymmetry": 0.4, "isotope": "43Ca", "quadrupole_coupling_size_MHz": 1.31, "highest_NQR_line_MHz": 0.277}, "Ca2": {"Vzz_1e21_V_per_m2": -1.36, "asymmetry": 0.36, "isotope": "43Ca", "quadrupole_coupling_size_MHz": 1.35, "highest_NQR_line_MHz": 0.285}, "Ca3": {"Vzz_1e21_V_per_m2": 0.75, "asymmetry": 0.59, "isotope": "43Ca", "quadrupole_coupling_size_MHz": 0.741, "highest_NQR_line_MHz": 0.153}, "Ca4": {"Vzz_1e21_V_per_m2": 1.98, "asymmetry": 0.08, "isotope": "43Ca", "quadrupole_coupling_size_MHz": 1.95, "highest_NQR_line_MHz": 0.418}, "Zn": {"Vzz_1e21_V_per_m2": 1.23, "asymmetry": 0.91, "Vzz_axis": "towards a neighbouring Ca", "isotope": "67Zn", "quadrupole_coupling_size_MHz": 3.63, "highest_NQR_line_MHz": 0.976}, "Sn": {"Vzz_1e21_V_per_m2": 5.25, "asymmetry": 0.87}}}, "structure": {"cell": {"a": 19.348, "b": 5.286, "c": 7.322, "beta": 106.78}, "sites": [["Ca", "4i", 0.0942, 0, 0.4378], ["Ca", "4i", 0.1559, 0, 0.9535], ["Ca", "4i", 0.2927, 0, 0.7035], ["Ca", "4i", 0.4728, 0, 0.2099], ["Zn", "2a", 0, 0, 0], ["Sn", "4i", 0.3124, 0, 0.2864]], "relaxed_in": "r²SCAN", "starting_structure": "a calculated one from the Alexandria database"}, "ground_state": {"method": "r²SCAN", "program": "dft", "energy_above_hull_meV_per_atom": 42, "magnetic_order": "ferromagnetic", "kind_of_order_is_decided_in_this_method": false}, "notes_on_the_results": {"notes": ["At Ca1, Ca2, Ca3, Ca4 and Sn, a coarser mesh of k-points may change the gradient by up to a quarter, or by 0.04 × 10²¹ V/m² where it is small.", "Where the asymmetry is near 1, Vzz's sign and axis say little.", "The remaining notes are on the crystal's structure and ground state.", "The magnetic order is undecided, since the lowest states are too close to rank with confidence."]}, "run_times": {"this_property": ["r²SCAN single point with electric field gradients (11 atoms, 576 k-points, spin-polarised): 3.2 min on 16 vCPUs (Intel Xeon).", "r²SCAN single point with electric field gradients on a coarser k-mesh as a check (11 atoms, 240 k-points, spin-polarised): 67 s on 16 vCPUs (Intel Xeon).", "Together these used 70 vCPU-minutes."]}}